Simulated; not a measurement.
{"formula": "Sm3InN", "space_group": "Pm-3m", "property": "optical response and colour of a metal", "method": {"name": "r²SCAN", "program": "our DFT code", "known_error": "In our tests on 21 metals, its reflectance near 633 nm missed the measured one by 4 percentage points in the median, but by 19 to 28 in copper, TiN and AuAl₂, and in an earlier test by 38 in VN."}, "notes": ["The spectrum is that of independent particles, without local fields or spin–orbit coupling. The free electrons' damping isn't calculated, but taken as 0.1 eV. The transitions between bands are smeared by 0.1 eV, and their lifetimes, which would smooth peaks and dips, are left out.", "A reflectance is a flat surface's at normal incidence, and the colour is that of its mirror reflection in daylight. They and ε are means over polarisations. The film is free-standing and has that mean ε, and the sunlight is AM1.5G. The sphere is far smaller than the wavelength, and a value for a range is a mean over photon energy.", "The 4f electrons of Sm are held in the core, so every transition from or to them is missing.", "The lowest plasmon is taken as the first energy at which ε₁ rises through zero with an ε₂ under 2, or under 5 if that zero is sharp. The strongest peak of energy loss can lie far higher.", "The remaining notes are on the crystal's structure and ground state.", "Sm is calculated as trivalent, with its 4f electrons held in the core, so their moment and levels are left out. Its PAW file is pslibrary's, regenerated with an added f projector that was set by agreement with VASP."], "structure": {"cell": {"a": 4.936}, "sites": [["Sm", "3c", 0, 0.5, 0.5], ["In", "1a", 0, 0, 0], ["N", "1b", 0.5, 0.5, 0.5]], "relaxed_in": "r²SCAN", "starting_structure": "a measured one from the Crystallography Open Database"}, "values": {"unscreened_plasma_energy_of_free_electrons_eV": 3.24, "lowest_plasmon_eV": 0.69, "interband_onset_eV": 0.91, "width_of_clear_window_above_plasmon_eV": 0.22, "reflectance_percent": {"450 nm": 51, "550 nm": 54, "633 nm": 60, "650 nm": 58}, "permittivity_at_633_nm": {"ε1": 5.5, "ε2": 35}, "interband_ε2": {"0.5 eV": 0.03, "0.75 eV": 0.02, "1 eV": 3.3, "1.25 eV": 15, "1.5 eV": 18, "2 eV": 34, "3 eV": 11, "5 eV": 7.9}, "colour_CIELAB": {"L*": 80, "a*": 4, "b*": 5, "C*": 7}, "sunlight_absorbed_by_an_opaque_piece_percent": 50, "daylight_through_a_10_nm_film_percent": 22, "absorption_of_a_small_sphere_in_water_um2_per_um3": {"400 to 700 nm": 16, "700 to 1350 nm": 2.6}, "mean_interband_ε2_from_800_to_2500_nm": 7.2}, "ground_state": {"method": "r²SCAN", "program": "our DFT code", "energy_above_hull_meV_per_atom": 0, "magnetic_order_without_4f_moments": "none"}, "notes_on_the_results": {"notes": ["With the transitions between bands, the lowest plasmon lies at 0.69 eV, where the mean ε₁ rises through zero and ε₂, with the free electrons' part, is 3.1. With such a loss a zero counts only if its width is under a fifth of its energy, and this one's width is 0.08 eV, which depends on the assumed damping.", "Up to 8 eV, the mean ε₂ of the transitions between bands has local peaks of 34 at 1.9 eV, 9.8 at 4.1 eV and 4.5 at 7.0 eV. It first reaches 1 at 0.91 eV. It stays under 1 from the plasmon up to 0.91 eV, which is a clear window of 0.22 eV.", "Between 0.5 and 5 eV, a small sphere of it in water absorbs with its most prominent peak at 3.43 eV, where its cross-section for each volume is 60 μm² per μm³ and ε is −1.8 + 5.7i. The sphere's plasmon needs ε₁ near −3.5 and a small ε₂."]}, "run_times": {"this_property": ["Our DFT code, r²SCAN single point with independent-particle optics (5 atoms, 500 k-points, 50 empty bands): 78 s on 4 vCPUs (AMD EPYC)."]}}